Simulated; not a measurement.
{"formula": "Tl2CrO4", "space_group": "C2/m", "property": "Bader charges", "method": {"name": "r²SCAN, with Bader's analysis of the density", "program": "our DFT code", "known_error": "In our tests on over 100 crystals, our DFT code's and VASP's mean charges of an element differed by 0.01 e in the median, and by about 0.3 e at most, in perchlorates, where our DFT code's match a calculation with all the electrons."}, "notes": ["A Bader charge is not an oxidation state: in a salt it's usually smaller, and in an alloy it also counts how the atoms share the space.", "Our own script averages the atoms' charges, and gives any maximum of the density on a bond between two like atoms of a non-metal or metalloid to those atoms.", "The values leave out spin–orbit coupling.", "The remaining notes are on the crystal's structure and ground state.", "The gap in r²SCAN is typically 20 to 30% too narrow, by our tests."], "values": {"mean_charges_e": {"Tl": 0.84, "Cr": 2.15, "O": -0.96}, "mean_basin_volumes_Å3": {"Tl": 27.3, "Cr": 7.2, "O": 15.7}}, "structure": {"cell": {"a": 12.757, "b": 5.795, "c": 14.706, "beta": 113.42}, "sites": [["Tl", "4i", 0.0058, 0, 0.1331], ["Tl", "4i", 0.1225, 0, 0.6323], ["Tl", "4i", 0.3174, 0, 0.8875], ["Tl", "4i", 0.4228, 0, 0.6133], ["Cr", "4i", 0.2235, 0, 0.3615], ["Cr", "4i", 0.3604, 0, 0.1419], ["O", "4i", 0.1723, 0, 0.4475], ["O", "4i", 0.2264, 0, 0.0641], ["O", "4i", 0.3637, 0, 0.4136], ["O", "4i", 0.4432, 0, 0.0796], ["O", "8j", 0.1106, 0.2647, 0.7889], ["O", "8j", 0.1782, 0.2328, 0.2915]], "relaxed_in": "r²SCAN", "starting_structure": "a measured one from the Crystallography Open Database"}, "ground_state": {"method": "r²SCAN", "program": "our DFT code", "energy_above_hull_meV_per_atom": 0, "magnetic_order": "none"}, "run_times": {"this_property": ["Our DFT code, r²SCAN single point with Bader charges (28 atoms, 100 k-points): 28 s on 16 vCPUs (AMD EPYC)."]}}